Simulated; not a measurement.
{"formula": "Mg2NiAu", "space_group": "P4/mmm", "property": "optical response and colour of a metal", "method": {"name": "r²SCAN", "program": "dft", "known_error": "In our tests on 21 metals, its reflectance near 633 nm missed the measured one by 4 percentage points in the median, but by 19 to 28 in copper, TiN and AuAl₂, and in an earlier test by 38 in VN."}, "notes": ["The spectrum is that of independent particles, without local fields or spin–orbit coupling. The free electrons' damping isn't calculated, but taken as 0.1 eV. The transitions between bands are smeared by 0.1 eV, and their lifetimes, which would smooth peaks and dips, are left out.", "A reflectance is a flat surface's at normal incidence, and the colour is that of its mirror reflection in daylight. They and ε are means over polarisations. The film is free-standing and has that mean ε, and the sunlight is AM1.5G. The sphere is far smaller than the wavelength, and a value for a range is a mean over photon energy. The dip is the lowest clear local minimum from 390 to 750 nm, and its place is only rough.", "r²SCAN puts the filled d bands of Au too high, so any transitions from them begin too low, in a true metal by some tenths of an eV. These are the figures of the magnetic order that is given, and can change much with that order. The plasma energy and colour can be far off if the moments are false.", "The lowest plasmon is taken as the first energy at which ε₁ rises through zero with an ε₂ under 2, or under 5 if that zero is sharp. The strongest peak of energy loss can lie far higher. Over 8 eV ε₁ often grazes zero, so the plasmon can be many eV wide, and another zero could have counted. Its energy hasn't been tested against measurement."], "caution": "The crystal's structure or ground state is in some doubt; see the notes after the results.", "structure": {"cell": {"a": 3.126, "c": 6.4}, "sites": [["Mg", "2g", 0, 0, 0.2305], ["Ni", "1c", 0.5, 0.5, 0], ["Au", "1d", 0.5, 0.5, 0.5]], "relaxed_in": "r²SCAN", "starting_structure": "a calculated one from the Alexandria database"}, "values": {"unscreened_plasma_energy_of_free_electrons_eV": 6.15, "least_unscreened_plasma_energy_over_polarisations_eV": 5.95, "polarisation_of_plasmon_and_onset": "none, as they are those of the mean ε", "lowest_plasmon_eV": 9.93, "interband_onset_eV": null, "reflectance_percent": {"450 nm": 69, "550 nm": 64, "633 nm": 67, "650 nm": 67}, "permittivity_at_633_nm": {"ε1": -11, "ε2": 17}, "dip_in_reflectance": {"wavelength_nm": 540, "reflectance_percent": 64}, "interband_ε2": {"0.5 eV": 107, "0.75 eV": 44, "1 eV": 28, "1.25 eV": 21, "1.5 eV": 18, "2 eV": 16, "3 eV": 8.7, "5 eV": 3.2}, "plasmonic_quality_−ε1/ε2_at_633_nm": 0.67, "colour_CIELAB": {"L*": 85, "a*": 2, "b*": -3, "C*": 4}, "sunlight_absorbed_by_an_opaque_piece_percent": 25, "daylight_through_a_10_nm_film_percent": 24, "width_of_hyperbolic_range_eV": 0.0, "absorption_of_a_small_sphere_in_water_um2_per_um3": {"400 to 700 nm": 15, "700 to 1350 nm": 3.8}, "mean_interband_ε2_from_800_to_2500_nm": 35}, "ground_state": {"method": "r²SCAN", "program": "dft", "energy_above_hull_meV_per_atom": 78, "magnetic_order": "antiferromagnetic", "kind_of_order_is_decided_in_this_method": false}, "notes_on_the_results": {"notes": ["The free electrons' plasma energy is 6.15 eV (6.2 across c and 5.9 along c). With the transitions between bands, the lowest plasmon lies at 9.93 eV, where the mean ε₁ rises through zero and ε₂, with the free electrons' part, is 1.7.", "Up to 8 eV, the mean ε₂ of the transitions between bands has a local peak of 4.1 at 5.5 eV. It is already over 1 at 0.3 eV, the lowest energy that is looked at, so no onset is given. A clear window, in which it stays under 1 just above the plasmon, is looked for only where the plasmon lies under 5 eV.", "Between 0.5 and 5 eV, a small sphere of it in water absorbs with its most prominent peak at 4.37 eV, where its cross-section for each volume is 151 μm² per μm³ and ε is −3.1 + 3.0i. The sphere's plasmon needs ε₁ near −3.5 and a small ε₂.", "The remaining notes are on the crystal's structure and ground state.", "The magnetic order is undecided, since the lowest states are too close to rank with confidence. DFT often gives a metal weak moments that the real one lacks, so this one's may not be real."]}, "run_times": {"this_property": ["r²SCAN single point with independent-particle optics (8 atoms, 1,734 k-points, 867-point k-mesh for the optics, 109 bands, k·p interpolation between the k-points, spin-polarised): 70 s on 16 vCPUs (AMD EPYC)."]}}